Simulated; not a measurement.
{"formula": "V2WO6", "space_group": "P4_2/mnm", "property": "lattice thermal conductivity", "of": {"temperature_K": 600}, "method": {"name": "the phonons' Boltzmann equation with three-phonon, four-phonon and isotope scattering but none by spins, and wave-like tunnelling between branches, on forces from r²SCAN+U", "program": "The DFT code, phono3py 4.13 and FourPhonon 1.3, with our own scripts for the force constants", "known_error": "In our test of r²SCAN near 300 K on 7 crystals with such strongly damped phonons, it was typically a factor of 1.4 from the measured value, and mostly too low. None of those was a metal or a magnet, or held hydrogen."}, "notes": ["The conductivity is a mean over directions, for the perfect lattice as it is at 0 K, whether or not that survives to this temperature.", "The force constants were fitted to the forces in 66 randomly displaced supercells, with Born charges found by perturbation theory with PBEsol+U, on the crystal as relaxed in that.", "The forces are those of the antiferromagnetic state that was calculated, at 0 K. Heat that the spins carry is left out, and so is their scattering of phonons. That scattering would lower the lattice's part, above all where the spins are disordered. In our test at 300 K, MnF₂, MnO and MnTe, and NiO and Fe₂O₃ with a U, came out at 0.7 to 1.4 times their measured conductivities, but Cr₂O₃ at 3.4 times.", "The strongest bonds set the cubic forces' share, which says little of a loosely held atom.", "The carriers' medians are weighted by the heat that each mode carries, and that of the free path needn't be the product of the other two. These medians follow whichever modes still carry the heat, so more scattering can raise them.", "Branches are counted from the lowest at each wavevector.", "The phonons' mesh has 405 wavevectors, and a listed mode's share of the heat is that of all its equivalent wavevectors together. The modes nearest Γ also stand for the longer waves that the mesh misses, so their shares, and those of the lowest frequencies, depend on the mesh.", "Tunnelling between branches is in the conductivity, and is left out of the shares of the heat and of the medians. Tunnelling isn't calculated again for any figure in grains, with one isotope or without four-phonon scattering.", "The grains' walls are taken to scatter every phonon.", "The heat capacity and the diffusivity too are the vibrations' alone.", "Wavevectors q are in the reciprocal axes of the conventional cell.", "The values leave out spin–orbit coupling.", "The remaining notes are on the crystal's structure and ground state.", "In our tests on oxides, the gap in r²SCAN with a U missed measured ones by 0.5 eV on average, and was about as often too wide as too narrow.", "r²SCAN+U can choose the wrong magnetic order, or give one to a crystal that really has none."], "caution": "Some of these results are doubtful; see the notes after them.", "structure": {"cell": {"a": 4.627, "c": 8.963}, "sites": [["V", "4e", 0, 0, 0.3345], ["W", "2a", 0, 0, 0], ["O", "4f", 0.2924, 0.2924, 0], ["O", "8j", 0.3025, 0.3025, 0.3408]], "relaxed_in": "r²SCAN+U (U = 1 eV on V and 3 eV on W)", "starting_structure": "a measured one from the Crystallography Open Database"}, "values": {"conductivity_W_per_m_K": 5.1, "conductivity_by_axis_W_per_m_K": {"a": 5.5, "b": 5.5, "c": 4.2}, "isotopically_pure_conductivity_W_per_m_K": 5.1, "conductivity_in_100_nm_grains_W_per_m_K": 4.1, "lattice_thermal_diffusivity_mm2_per_s": 1.4, "isochoric_heat_capacity_MJ_per_m3_K": 3.58, "heat_carriers": {"median_free_path_nm": 13, "median_speed_km_per_s": 3.5, "median_lifetime_ps": 3.3, "percent_of_heat_capacity_that_carries_half_the_heat": 0.85}, "frequency_below_which_heat_is_carried_cm-1": {"50%": 78, "90%": 263}, "percent_of_heat_by_frequency_cm-1": {"0 to 50": 19, "50 to 100": 41, "100 to 150": 21, "150 to 200": 3, "200 to 250": 5, "250 to 300": 4, "300 to 350": 3, "over 350": 4}, "percent_of_heat_by_branch": {"1": 27, "2": 17, "3": 18, "4": 8, "5": 7, "6": 3, "7 to 54": 19}, "modes_that_carry_the_most_heat": [{"branch": 3, "at": "q = (1/9, 0, 0)", "equivalent_wavevectors": 4, "frequency_cm-1": 54, "speed_km_per_s": 6.5, "lifetime_ps": 13, "percent_of_heat": 5.5}, {"branch": 1, "at": "q = (1/9, 0, 1/5)", "equivalent_wavevectors": 8, "frequency_cm-1": 40, "speed_km_per_s": 3.5, "lifetime_ps": 26, "percent_of_heat": 5.1}, {"branch": 3, "at": "q = (0, 0, 1/5)", "equivalent_wavevectors": 2, "frequency_cm-1": 55, "speed_km_per_s": 7.3, "lifetime_ps": 17, "percent_of_heat": 4.0}, {"branch": 1, "at": "q = (1/9, 0, 0)", "equivalent_wavevectors": 4, "frequency_cm-1": 31, "speed_km_per_s": 3.7, "lifetime_ps": 28, "percent_of_heat": 3.7}, {"branch": 1, "at": "q = (2/9, 1/9, 0)", "equivalent_wavevectors": 8, "frequency_cm-1": 63, "speed_km_per_s": 6.1, "lifetime_ps": 6.5, "percent_of_heat": 3.0}, {"branch": 3, "at": "q = (1/9, 0, 1/5)", "equivalent_wavevectors": 8, "frequency_cm-1": 76, "speed_km_per_s": 6.1, "lifetime_ps": 5.0, "percent_of_heat": 3.0}, {"branch": 2, "at": "q = (1/9, 0, 1/5)", "equivalent_wavevectors": 8, "frequency_cm-1": 53, "speed_km_per_s": 4.9, "lifetime_ps": 6.9, "percent_of_heat": 2.6}, {"branch": 2, "at": "q = (1/9, 0, 0)", "equivalent_wavevectors": 4, "frequency_cm-1": 46, "speed_km_per_s": 5.6, "lifetime_ps": 8.5, "percent_of_heat": 2.6}], "heat_capacity_weighted_anharmonic_linewidth_percent_of_frequency": 4.5, "cubic_forces_at_classical_thermal_displacements_percent_of_harmonic": 22, "four_phonon_percent_of_heat_carrying_phonons_scattering": 9, "tunnelling_percent_of_conductivity": 17}, "ground_state": {"method": "r²SCAN+U", "program": "dft", "energy_above_hull_meV_per_atom": 0, "magnetic_order": "antiferromagnetic"}, "notes_on_the_results": {"notes": ["The conductivity would be 9% higher without four-phonon scattering, and unchanged in the relaxation-time approximation.", "Our own correction for the longest sound waves, which phono3py's mesh samples poorly, gives 12% of the conductivity.", "At 600 K its phonons are strongly damped. Heat then also shifts their frequencies, which is left out, and can change the value by a third or more.", "A separate calculation of its harmonic spectrum, by frozen waves, found no imaginary mode at its own wavevectors."]}, "run_times": {"this_property": ["Drawing of randomly displaced supercells: 2 s on 4 vCPUs (Intel Xeon).", "r²SCAN+U single point, 70 runs (spin-polarised): from 32 s (54 atoms, 12 k-points) to 3.8 min (90 atoms, 3×3×3 k-mesh) on 16 vCPUs (AMD EPYC), summing to 77 min.", "PBEsol+U single point, 6 runs (18 atoms, spin-polarised): from 9 s (36 k-points, light settings) to 31 s (256 k-points) on 4 vCPUs (AMD EPYC), summing to 99 s.", "PBEsol+U search for the lowest filling of the orbitals, 2 runs (18 atoms, 18 k-points, spin-polarised, light settings): 8 to 52 s each on 4 vCPUs (AMD EPYC).", "PBEsol+U relaxation (18 atoms, 100 k-points, spin-polarised, 5 steps): 11 s on 16 vCPUs (AMD EPYC).", "PBEsol+U single point with band energies (18 atoms, 192 k-points, bands at 74 k-points, spin-polarised): 18 s on 16 vCPUs (AMD EPYC).", "PBEsol+U single point with band energies (18 atoms, 192 k-points, bands at 10 k-points, spin-polarised): 33 s on 4 vCPUs (AMD EPYC).", "PBEsol+U DFPT permittivity and Born charges with their ground state (18 atoms, 128 k-points, 400-point k-mesh for the field's response in a reduced basis, spin-polarised): 4.5 min on 32 vCPUs (AMD EPYC).", "phono3py and FourPhonon, phonon Boltzmann transport with three-phonon scattering and randomly sampled four-phonon processes, after a fit of force constants to given forces (18 atoms, 405 three-phonon q-points): 2.5 min on 16 vCPUs (AMD EPYC).", "Together these used 24 vCPU-hours."]}}